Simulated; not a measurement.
{"formula": "Y4C5", "space_group": "Pbam", "property": "shifts of the vibrations at Γ with pressure", "method": {"name": "harmonic modes at Γ, from force constants by perturbation theory in r²SCAN, in cells with 2% less and more volume, with the shape and atoms relaxed", "program": "The DFT code, with our own scripts for the modes and their slopes", "known_error": "In our only test on a metal, Sb, the slope was nearly twice the measured one, while in 14 insulators without moments, half of 62 measured slopes, all under 10 cm⁻¹ per GPa, were met within 0.4."}, "notes": ["A Grüneisen parameter is −d ln ν/d ln V, and a slope is that times the frequency over the bulk modulus, both at zero pressure and 0 K.", "A line whose frequency is imaginary or zero is given no shift.", "In our tests, two codes' Grüneisen parameters differed by up to 0.15 for lines above 170 cm⁻¹, and mostly by up to 0.4 for those from 90 to 150, and none under 90 was compared. For a line near 90 cm⁻¹ that pressure softens fast, they were −5.9 and −4.4.", "A negative frequency is an imaginary one.", "The k-points can move a metal's low modes far: in our tests a denser mesh raised one by half in one metal, and made a large imaginary one real in another.", "Wavevectors q are in the reciprocal axes of the conventional cell."], "caution": "Some of these results are doubtful; see the notes after them.", "structure": {"cell": {"a": 6.592, "b": 11.963, "c": 3.673}, "sites": [["Y", "4g", 0.1067, 0.1957, 0], ["Y", "4h", 0.2434, 0.9574, 0.5], ["C", "2a", 0, 0, 0], ["C", "4h", 0.0992, 0.656, 0.5], ["C", "4h", 0.1387, 0.7645, 0.5]], "relaxed_in": "r²SCAN", "starting_structure": "a calculated one from the Materials Project"}, "values": {"highest_mode_slope_cm-1_per_GPa": null, "highest_mode_gruneisen_parameter": null, "least_gruneisen_parameter_of_modes_from_50_cm-1": null, "modes": [{"frequency_cm-1": -155, "symmetry": "B2u", "allowed_in": "infrared", "gruneisen_parameter": null, "slope_cm-1_per_GPa": null, "kinetic_energy_and_motion": "C 88%; turns C₂ groups"}, {"frequency_cm-1": -125, "symmetry": "B1g", "allowed_in": "Raman", "gruneisen_parameter": null, "slope_cm-1_per_GPa": null, "kinetic_energy_and_motion": "C 88%; turns C₂ groups"}, {"frequency_cm-1": 86, "symmetry": "Au", "allowed_in": "neither Raman nor infrared", "gruneisen_parameter": null, "slope_cm-1_per_GPa": null, "kinetic_energy_and_motion": "Y 96%"}, {"frequency_cm-1": 89, "symmetry": "Ag", "allowed_in": "Raman", "gruneisen_parameter": null, "slope_cm-1_per_GPa": null, "kinetic_energy_and_motion": "Y 87%"}, {"frequency_cm-1": 99, "symmetry": "B2g", "allowed_in": "Raman", "gruneisen_parameter": null, "slope_cm-1_per_GPa": null, "kinetic_energy_and_motion": "Y 84%, C 16%"}, {"frequency_cm-1": 121, "symmetry": "B2u", "allowed_in": "infrared", "gruneisen_parameter": null, "slope_cm-1_per_GPa": null, "kinetic_energy_and_motion": "Y 94%"}, {"frequency_cm-1": 128, "symmetry": "B3u", "allowed_in": "infrared", "gruneisen_parameter": null, "slope_cm-1_per_GPa": null, "kinetic_energy_and_motion": "Y 98%"}, {"frequency_cm-1": 132, "symmetry": "B3g", "allowed_in": "Raman", "gruneisen_parameter": null, "slope_cm-1_per_GPa": null, "kinetic_energy_and_motion": "Y 100%"}, {"frequency_cm-1": 135, "symmetry": "B2g", "allowed_in": "Raman", "gruneisen_parameter": null, "slope_cm-1_per_GPa": null, "kinetic_energy_and_motion": "Y 99%"}, {"frequency_cm-1": 147, "symmetry": "B1g", "allowed_in": "Raman", "gruneisen_parameter": null, "slope_cm-1_per_GPa": null, "kinetic_energy_and_motion": "Y 95%"}, {"frequency_cm-1": 148, "symmetry": "B1u", "allowed_in": "infrared", "gruneisen_parameter": null, "slope_cm-1_per_GPa": null, "kinetic_energy_and_motion": "Y 94%"}, {"frequency_cm-1": 151, "symmetry": "Ag", "allowed_in": "Raman", "gruneisen_parameter": null, "slope_cm-1_per_GPa": null, "kinetic_energy_and_motion": "Y 96%"}, {"frequency_cm-1": 152, "symmetry": "B3u", "allowed_in": "infrared", "gruneisen_parameter": null, "slope_cm-1_per_GPa": null, "kinetic_energy_and_motion": "Y 96%"}, {"frequency_cm-1": 163, "symmetry": "B3g", "allowed_in": "Raman", "gruneisen_parameter": null, "slope_cm-1_per_GPa": null, "kinetic_energy_and_motion": "Y 99%"}, {"frequency_cm-1": 169, "symmetry": "Au", "allowed_in": "neither Raman nor infrared", "gruneisen_parameter": null, "slope_cm-1_per_GPa": null, "kinetic_energy_and_motion": "Y 100%"}, {"frequency_cm-1": 174, "symmetry": "B2u", "allowed_in": "infrared", "gruneisen_parameter": null, "slope_cm-1_per_GPa": null, "kinetic_energy_and_motion": "Y 84%, C 16%"}, {"frequency_cm-1": 177, "symmetry": "B1g", "allowed_in": "Raman", "gruneisen_parameter": null, "slope_cm-1_per_GPa": null, "kinetic_energy_and_motion": "Y 96%"}, {"frequency_cm-1": 179, "symmetry": "Ag", "allowed_in": "Raman", "gruneisen_parameter": null, "slope_cm-1_per_GPa": null, "kinetic_energy_and_motion": "Y 89%"}, {"frequency_cm-1": 201, "symmetry": "B2u", "allowed_in": "infrared", "gruneisen_parameter": null, "slope_cm-1_per_GPa": null, "kinetic_energy_and_motion": "Y 95%"}, {"frequency_cm-1": 203, "symmetry": "B1g", "allowed_in": "Raman", "gruneisen_parameter": null, "slope_cm-1_per_GPa": null, "kinetic_energy_and_motion": "Y 92%"}, {"frequency_cm-1": 207, "symmetry": "B3u", "allowed_in": "infrared", "gruneisen_parameter": null, "slope_cm-1_per_GPa": null, "kinetic_energy_and_motion": "Y 98%"}, {"frequency_cm-1": 213, "symmetry": "B1g", "allowed_in": "Raman", "gruneisen_parameter": null, "slope_cm-1_per_GPa": null, "kinetic_energy_and_motion": "Y 98%"}, {"frequency_cm-1": 221, "symmetry": "Ag", "allowed_in": "Raman", "gruneisen_parameter": null, "slope_cm-1_per_GPa": null, "kinetic_energy_and_motion": "Y 96%"}, {"frequency_cm-1": 289, "symmetry": "B3u", "allowed_in": "infrared", "gruneisen_parameter": null, "slope_cm-1_per_GPa": null, "kinetic_energy_and_motion": "C 87%; shifts C₂ groups"}, {"frequency_cm-1": 302, "symmetry": "Ag", "allowed_in": "Raman", "gruneisen_parameter": null, "slope_cm-1_per_GPa": null, "kinetic_energy_and_motion": "C 87%; shifts C₂ groups"}, {"frequency_cm-1": 316, "symmetry": "B3g", "allowed_in": "Raman", "gruneisen_parameter": null, "slope_cm-1_per_GPa": null, "kinetic_energy_and_motion": "C 100%; shifts C₂ groups"}, {"frequency_cm-1": 316, "symmetry": "Au", "allowed_in": "neither Raman nor infrared", "gruneisen_parameter": null, "slope_cm-1_per_GPa": null, "kinetic_energy_and_motion": "C 100%; shifts C₂ groups"}, {"frequency_cm-1": 337, "symmetry": "B1u", "allowed_in": "infrared", "gruneisen_parameter": null, "slope_cm-1_per_GPa": null, "kinetic_energy_and_motion": "C 86%; shifts C₂ groups"}, {"frequency_cm-1": 339, "symmetry": "B2g", "allowed_in": "Raman", "gruneisen_parameter": null, "slope_cm-1_per_GPa": null, "kinetic_energy_and_motion": "C 85%, Y 15%; shifts C₂ groups"}, {"frequency_cm-1": 359, "symmetry": "B2u", "allowed_in": "infrared", "gruneisen_parameter": null, "slope_cm-1_per_GPa": null, "kinetic_energy_and_motion": "C 77%, Y 23%; shifts C₂ groups"}, {"frequency_cm-1": 362, "symmetry": "Ag", "allowed_in": "Raman", "gruneisen_parameter": null, "slope_cm-1_per_GPa": null, "kinetic_energy_and_motion": "C 85%; shifts C₂ groups"}, {"frequency_cm-1": 366, "symmetry": "B3u", "allowed_in": "infrared", "gruneisen_parameter": null, "slope_cm-1_per_GPa": null, "kinetic_energy_and_motion": "C 97%; shifts C₂ groups"}, {"frequency_cm-1": 382, "symmetry": "B1g", "allowed_in": "Raman", "gruneisen_parameter": null, "slope_cm-1_per_GPa": null, "kinetic_energy_and_motion": "C 95%; shifts C₂ groups"}, {"frequency_cm-1": 426, "symmetry": "Au", "allowed_in": "neither Raman nor infrared", "gruneisen_parameter": null, "slope_cm-1_per_GPa": null, "kinetic_energy_and_motion": "C 96%; stretches Y–C"}, {"frequency_cm-1": 427, "symmetry": "B1u", "allowed_in": "infrared", "gruneisen_parameter": null, "slope_cm-1_per_GPa": null, "kinetic_energy_and_motion": "C 96%; stretches Y–C"}, {"frequency_cm-1": 440, "symmetry": "B3u", "allowed_in": "infrared", "gruneisen_parameter": null, "slope_cm-1_per_GPa": null, "kinetic_energy_and_motion": "C 98%; stretches Y–C"}, {"frequency_cm-1": 454, "symmetry": "B2u", "allowed_in": "infrared", "gruneisen_parameter": null, "slope_cm-1_per_GPa": null, "kinetic_energy_and_motion": "C 97%; stretches Y–C"}, {"frequency_cm-1": 464, "symmetry": "B2u", "allowed_in": "infrared", "gruneisen_parameter": null, "slope_cm-1_per_GPa": null, "kinetic_energy_and_motion": "C 97%; stretches Y–C"}, {"frequency_cm-1": 465, "symmetry": "B3u", "allowed_in": "infrared", "gruneisen_parameter": null, "slope_cm-1_per_GPa": null, "kinetic_energy_and_motion": "C 98%; stretches Y–C"}, {"frequency_cm-1": 474, "symmetry": "Ag", "allowed_in": "Raman", "gruneisen_parameter": null, "slope_cm-1_per_GPa": null, "kinetic_energy_and_motion": "C 95%; turns C₂ groups"}, {"frequency_cm-1": 480, "symmetry": "B3u", "allowed_in": "infrared", "gruneisen_parameter": null, "slope_cm-1_per_GPa": null, "kinetic_energy_and_motion": "C 96%; turns C₂ groups"}, {"frequency_cm-1": 486, "symmetry": "B1u", "allowed_in": "infrared", "gruneisen_parameter": null, "slope_cm-1_per_GPa": null, "kinetic_energy_and_motion": "C 97%; turns C₂ groups"}, {"frequency_cm-1": 488, "symmetry": "B3g", "allowed_in": "Raman", "gruneisen_parameter": null, "slope_cm-1_per_GPa": null, "kinetic_energy_and_motion": "C 99%; turns C₂ groups"}, {"frequency_cm-1": 492, "symmetry": "B1g", "allowed_in": "Raman", "gruneisen_parameter": null, "slope_cm-1_per_GPa": null, "kinetic_energy_and_motion": "C 99%; shifts C₂ groups"}, {"frequency_cm-1": 495, "symmetry": "B2g", "allowed_in": "Raman", "gruneisen_parameter": null, "slope_cm-1_per_GPa": null, "kinetic_energy_and_motion": "C 97%; turns C₂ groups"}, {"frequency_cm-1": 498, "symmetry": "Au", "allowed_in": "neither Raman nor infrared", "gruneisen_parameter": null, "slope_cm-1_per_GPa": null, "kinetic_energy_and_motion": "C 99%; turns C₂ groups"}, {"frequency_cm-1": 503, "symmetry": "B2u", "allowed_in": "infrared", "gruneisen_parameter": null, "slope_cm-1_per_GPa": null, "kinetic_energy_and_motion": "C 100%; shifts C₂ groups"}, {"frequency_cm-1": 1389, "symmetry": "B1g", "allowed_in": "Raman", "gruneisen_parameter": null, "slope_cm-1_per_GPa": null, "kinetic_energy_and_motion": "C 100%; stretches C–C"}, {"frequency_cm-1": 1402, "symmetry": "B2u", "allowed_in": "infrared", "gruneisen_parameter": null, "slope_cm-1_per_GPa": null, "kinetic_energy_and_motion": "C 100%; stretches C–C"}, {"frequency_cm-1": 1452, "symmetry": "B3u", "allowed_in": "infrared", "gruneisen_parameter": null, "slope_cm-1_per_GPa": null, "kinetic_energy_and_motion": "C 100%; stretches C–C"}, {"frequency_cm-1": 1476, "symmetry": "Ag", "allowed_in": "Raman", "gruneisen_parameter": null, "slope_cm-1_per_GPa": null, "kinetic_energy_and_motion": "C 100%; stretches C–C"}], "bulk_modulus_GPa": 104, "percent_change_of_axes_for_1_percent_of_volume": {"a": 0.37, "b": 0.26, "c": 0.37}}, "ground_state": {"method": "r²SCAN", "program": "dft", "energy_above_hull_meV_per_atom": 0, "magnetic_order": "none"}, "notes_on_the_results": {"notes": ["In frozen waves, with the same functional and other k-points, the mode nearest to the one at 155i cm⁻¹ lies at 142i, so that frequency is doubtful.", "In frozen waves, with the same functional and other k-points, the mode nearest to the one at 125i cm⁻¹ lies at 142i, so that frequency is doubtful.", "If it's really a metal, free electrons largely hide the infrared lines.", "An imaginary frequency means that in r²SCAN the crystal would distort along that vibration. Moving the atoms along the vibration at 155i cm⁻¹ would lower the space group to Pmc2_1.", "No shift counts as a value, since the structure is unstable as calculated.", "Its harmonic spectrum, by frozen waves, has a mode of 145i cm⁻¹ at q = (0, 1/2, 0), so the crystal may distort at 0 K, and all of this is for the undistorted structure."]}, "run_times": {"this_property": ["r²SCAN relaxation in a fixed cell, 6 runs (18 atoms, 300 k-points): from 20 s (3 steps) to 31 s (5 steps) on 16 vCPUs (AMD EPYC), summing to 2.6 min.", "r²SCAN DFPT Γ-point phonons with their ground state, 3 runs (18 atoms, 300 k-points): 21 to 28 min each on 16 vCPUs (AMD EPYC), summing to 71 min.", "Together these used 20 vCPU-hours."]}}